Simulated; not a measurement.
{"formula": "Ni3O4", "space_group": "Fd-3m", "property": "band gap", "method": {"name": "HSE06, without phonons or spin–orbit coupling", "program": "dft", "known_error": "In our tests HSE06 and r²SCAN disagreed on which magnets are half-metals, as on Co₂MnSi and Co₂FeSi, and we have no test of one spin's gap against measurement."}, "notes": ["HSE06 exaggerates a metal's splitting of the spins, and can make a half-metal of one that really has no such gap, or no moments.", "The calculation keeps the crystal's symmetry, so it could miss a gap that needs orbitals or charges to order, or atoms to pair.", "The remaining notes are on the crystal's structure and ground state.", "r²SCAN+U can choose the wrong magnetic order, or give one to a crystal that really has none."], "caution": "The crystal's structure or ground state is in some doubt; see the notes after the results.", "values": {"band_gap_eV": 0.0, "gap_of_one_spin_eV": 5.18, "sizes_of_the_largest_moments_within_atomic_spheres_μB": {"Ni": 1.94, "O": 0.2}}, "structure": {"origin_choice": 2, "cell": {"a": 8.172}, "sites": [["Ni", "8a", 0.125, 0.125, 0.125], ["Ni", "16d", 0.5, 0.5, 0.5], ["O", "32e", 0.2571, 0.2571, 0.2571]], "relaxed_in": "r²SCAN+U (U = 2.4 eV on Ni)", "starting_structure": "a guess, made by putting other elements into another crystal's structure, and relaxing or resizing it with learned potentials"}, "ground_state": {"method": "r²SCAN+U", "program": "dft", "energy_above_hull_meV_per_atom": 51, "band_gap_eV": 0.0, "magnetic_order": "ferrimagnetic"}, "notes_on_the_results": {"notes": ["It is a half-metal in HSE06: the spin of the positive moments has a gap of 5.18 eV, with the Fermi level about 1.5 eV above the gap's lower edge.", "In r²SCAN+U it is a half-metal too.", "The remaining notes are on the crystal's structure and ground state.", "The crystal's relaxation began in space group I4_1/amd with 14 atoms in the primitive cell, and ended within 0.03 Å of the higher symmetry of space group Fd-3m.", "The Ni ions lie on a symmetry axis and, by a rough count from the net moment, may have their d level partly filled, and no run started from a Jahn–Teller distortion that alternates from ion to ion. So r²SCAN+U could have missed a gap that needs such a distortion, or an order of the orbitals or charges.", "The crystal comes out as a metal with its U, which suits insulators: a U favours moments, and an order of charges or orbitals that would open a gap can be missed."]}, "run_times": {"this_property": ["HSE06 single point with band energies, 2 runs (14 atoms, 5×5×5 k-mesh, bands at 9 k-points, spin-polarised): 3.9 to 4.5 min each on 16 vCPUs (AMD EPYC).", "PBEsol+U single point, 4 runs (14 atoms, 16 k-points, spin-polarised): 5 to 10 s each on 4 vCPUs (AMD EPYC), summing to 31 s.", "PBEsol+U search for the lowest filling of the orbitals (14 atoms, 16 k-points, spin-polarised, light settings): 5 s on 4 vCPUs (AMD EPYC).", "Together these used 2.3 vCPU-hours."]}}